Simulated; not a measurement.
{"subject": "Diffusion of one Rh adatom on Al(100)", "series": ["Adatoms on Al(100), in which the adatom changes", "Rh adatoms on metals' fcc (100) faces, in which the substrate's metal changes"], "substrate": "The cell has Al₈₀ and one adatom, in 11.28 × 11.28 Å at 90°, and is 23.5 Å high. It was cut from the fcc crystal (a = 3.990 Å in r²SCAN+rVV10), with close-packed rows along x, and its lowest 32 atoms are held. The clean slab was relaxed in each semilocal method, also from one random shake, which found nothing lower by over 0.02 eV. No other reconstruction was tried, whatever the real face does.", "method": {"r²SCAN+rVV10": "Plane-wave PAW in the DFT code, with a cutoff of 450 eV (the middle of a smooth one), 3 × 3 k-points centred on Γ, Gaussian smearing of 0.15 eV extrapolated to zero, and a dipole correction. Sites and saddles were run without spin, unless a test of each found a lower magnetic state. Each site and saddle is converged to 0.03 eV/Å on DFT's own forces, and each saddle's DFT curvature along its path is negative or nearly zero, unless a doubt says otherwise. Forces had an SCF tolerance of 1e-6 eV an atom, which is looser than the default. Each energy had the default, and the program's search for lower electronic states.", "PBEsol": "Converged in the same way at its own lattice constant (+0.6%), with a cutoff of 420 eV. Its points began at r²SCAN+rVV10's, and it had no search of its own for other sites or paths.", "RPBE": "Converged in the same way at its own lattice constant (+1.9%), with a cutoff of 420 eV. Its points began at r²SCAN+rVV10's, and it had no search of its own for other sites or paths.", "search": "The learned potential PET-MAD-S v1.6.0, corrected to this case's 20 r²SCAN+rVV10 points, proposed the structures. From 4 unlike places it found 1 site and traced 3 paths between sites. Exchange with the surface's atoms isn't covered. Every energy here is DFT's, but which sites a saddle joins, and the stability of each point in other directions, rest on that corrected potential.", "left_out": "The energies have no zero-point or thermal part, and no spin–orbit coupling. The cell is neutral, and the surface has no defects but those named."}, "known_errors": ["Against 87 measured barriers on flat faces, mostly of metals, r²SCAN+rVV10's median error is 26% (0.08 eV), more often too high than too low, which misses our mark of 20%. Between cases that share an adatom or a substrate and differ by over 0.1 eV, it has the right order in 169 of 186 pairs, with a mean error of 47% of the mean difference. The measurements have errors too, and those of different laboratories sometimes differ severalfold. On the 67 that all three have, the median errors are 25% in r²SCAN+rVV10, 26% in PBEsol and 19% in RPBE.", "Against 26 measured adsorption energies of metal atoms, nearly all on metals, r²SCAN+rVV10's median error is 26% (0.53 eV; always guessing the measured median gives 15%), and it binds too strongly in 21. That misses our mark of 10%.", "A harder search from other starts, begun on another potential, was made for 24 random cases of this sort. It changed none of 31 barriers by over 0.03 eV, and 2 more had a value in only one of the searches. Rearranged structures are only met by chance, and it met one over 0.1 eV below the usual search's lowest in 1 of those cases. In one its lowest site was 1.6 eV (20%) higher.", "In 15 random cases on flat metals, two more layers with a finer k-mesh and more vacuum changed barriers by a mean of 0.01 eV (2% of their mean size) and at most 0.03 eV, and adsorption energies by a mean of 0.04 eV (1% or less of their mean size) and at most 0.14 eV. In 1 case the larger cell gave no barrier. In one more the two cells' lowest sites were unlike structures, 2.8 eV apart.", "In 11 random cases on flat metals, a wider cell changed barriers by a mean of 0.01 eV (3% of their mean size) and at most 0.07 eV, and adsorption energies by a mean of 0.04 eV (1% of their mean size) and at most 0.11 eV. In one more the two cells' lowest sites were unlike structures, 1.1 eV apart."], "meanings": "An adsorption energy is from the clean slab and the free atom, and is negative where the atom binds. A barrier for hopping is the highest saddle on the lowest route that was found from the adatom's lowest site to a copy of it, less that site's energy. A structure counts as rearranged, and not as a site, if an atom of the slab has left its place, or if the adatom lies over 2 Å below where it would touch the slab from above (by covalent radii).", "doubts": ["Some of these results are doubtful; see the notes after them."], "energies_eV": {"barrier for hopping, in the easiest direction": {"r²SCAN+rVV10": 0.313, "PBEsol": 0.369, "RPBE": 0.368}, "adsorption energy": {"r²SCAN+rVV10": -7.116, "PBEsol": -8.11, "RPBE": -6.59}}, "not_found": ["The adsorption energy in the rearranged structure isn't given in r²SCAN+rVV10, as a structure that it uses has a whole endless row of the surface slid along, which only so small a cell allows."], "agreement_between_methods": ["The barrier for hopping spans 0.056 eV among these 3 methods, or 16% of their mean size.", "The adsorption energy spans 1.520 eV among these 3 methods, or 21% of their mean size.", "They agree on the sign of each energy that more than one of them gives."], "routes_in_r²SCAN+rVV10": {"barrier for hopping, in the easiest direction": "Routes of this height span the whole plane. On the corrected potential one of them has 2 moves, of 0.7 and 2.1 Å, and advances by (0.0, -2.8) Å."}, "sites_and_saddles_in_r²SCAN+rVV10": {"lowest site": {"nearest_neighbours_A": "1 Al at 2.32, 1 Al at 2.40, 2 Al at 2.41, 1 Al at 2.46, 2 Al at 2.75", "height_over_the_clean_slab's_outermost_atom_A": -0.15, "most_displaced_atom_of_the_slab": "Al, by 0.98 Å, with its neighbours 1 Rh at 2.40, 2 Al at 2.60 Å", "adatom's_Hirshfeld_moment_muB": 0.0, "change_in_the_work_function_eV": -0.05, "atoms_around_the_adatom_A": "Rh 0.00 0.00 0.00; Al -0.48 0.48 -2.22; Al 1.63 -1.63 0.67; Al 1.32 1.96 0.47; Al -1.96 -1.32 0.47; Al -1.73 1.73 0.17; Al -0.26 -2.24 -1.57; Al 2.24 0.26 -1.57; Al -3.26 0.34 -1.93; Al -0.34 3.26 -1.93; Al 2.52 -2.52 -1.90; Al 1.05 -1.05 -3.91"}, "saddle of the hop": {"energy_over_the_lowest_site_eV": 0.313, "nearest_neighbours_A": "1 Al at 2.39, 1 Al at 2.44, 2 Al at 2.49, 2 Al at 2.64", "height_over_the_clean_slab's_outermost_atom_A": -0.36, "most_displaced_atom_of_the_slab": "Al, by 1.65 Å, with its neighbours 1 Rh at 2.44, 2 Al at 2.60 Å", "adatom's_Hirshfeld_moment_muB": 0.0, "change_in_the_work_function_eV": -0.1, "adatom's_rough_share_of_the_motion_along_the_path": 0.43, "atoms_around_the_adatom_A": "Rh 0.00 0.00 0.00; Al -0.96 -0.97 -1.96; Al 1.43 1.42 1.38; Al -2.32 0.75 0.48; Al 0.74 -2.32 0.48; Al -0.94 1.88 -1.60; Al 1.88 -0.95 -1.60; Al -2.06 -2.06 0.31; Al 1.80 1.79 -1.49; Al 0.35 3.61 0.48; Al 3.63 0.34 0.49; Al 0.51 0.50 -3.74"}, "rearranged structure": {"place": "beneath the surface", "nearest_neighbours_A": "2 Al at 2.42, 2 Al at 2.49, 2 Al at 2.53, 2 Al at 2.64", "height_over_the_clean_slab's_outermost_atom_A": -0.65, "most_displaced_atom_of_the_slab": "Al, by 2.23 Å, with its neighbours 1 Rh at 2.42, 1 Al at 2.57 Å", "adatom's_Hirshfeld_moment_muB": 0.0, "change_in_the_work_function_eV": -0.14, "atoms_around_the_adatom_A": "Rh 0.00 0.00 0.00; Al 2.14 -0.46 1.03; Al -2.15 0.45 1.02; Al -1.46 -1.42 -1.43; Al 1.46 1.42 -1.43; Al -1.44 1.46 -1.48; Al 1.44 -1.46 -1.48; Al -0.02 2.55 0.68; Al 0.02 -2.55 0.68; Al 0.00 0.00 -3.44; Al -2.81 -2.79 0.66; Al 2.81 2.79 0.66"}}, "clean_surface": {"work_function_eV": {"r²SCAN+rVV10": 4.42, "PBEsol": 4.35, "RPBE": 4.24}}, "free_atom": {"moment_muB": {"r²SCAN+rVV10": 3.0, "PBEsol": 3.0, "RPBE": 3.0}}, "notes_on_the_results": {"doubts": ["At the top of the barrier for hopping in the easiest direction, one of the slab's atoms is 1.7 Å out of its place in r²SCAN+rVV10. So that route isn't the plain hop over a bridge.", "The search met a structure in which the atom has gone beneath the surface, or displaced or reacted with its atoms, and which is 0.28 eV lower in r²SCAN+rVV10. So any barriers are those of a metastable adatom, and the barrier to that structure, which wasn't calculated, may be lower.", "In r²SCAN+rVV10 a path between sites that is lower than the hop leads down into a rearranged structure, on the corrected potential. It wasn't counted as a hop, so the atom may well sink or react before it hops, and no rates are given.", "At the lowest site one of the slab's atoms has moved by 1.0 Å, so the adatom is partly embedded or the surface has buckled under it."]}, "run_times": ["r²SCAN+rVV10 relaxation of a bulk metal in the DFT code (1 atoms): 7 s on 8 vCPUs (AMD EPYC).", "r²SCAN+rVV10 relaxation of a clean slab (80 atoms): 103 s on 16 vCPUs (AMD EPYC).", "search for sites and paths on the learned potential PET-MAD-S v1.6.0 (81 atoms): 356 s on 8 vCPUs (Intel Xeon).", "r²SCAN+rVV10 single points that steer the search in the DFT code, 7 runs (81 atoms): 8 to 14 s each on one H100.", "search for sites and paths on the learned potential PET-MAD-S v1.6.0, corrected to the DFT points so far, 3 runs (81 atoms): 546 to 915 s each on 8 vCPUs (AMD EPYC).", "r²SCAN+rVV10 points that settle a minimum, and its search for lower states, in the DFT code, 2 runs (81 atoms): 26 to 52 s each on one H100.", "r²SCAN+rVV10 points that settle a saddle, and its search for lower states, in the DFT code (81 atoms): 29 s on one H100.", "r²SCAN+rVV10 single point of a clean slab, with the search for lower states, in the DFT code (80 atoms): 111 s on 16 vCPUs (AMD EPYC).", "r²SCAN+rVV10 states of a free atom in the DFT code (1 atoms): 35 s on 8 vCPUs (AMD EPYC).", "PBEsol relaxation of a bulk metal in the DFT code (1 atoms): 5 s on 8 vCPUs (AMD EPYC).", "PBEsol relaxation of a clean slab, 2 runs (80 atoms): 9 to 56 s each on 16 vCPUs (AMD EPYC).", "PBEsol single point of a clean slab, with the search for lower states, in the DFT code (80 atoms): 77 s on 16 vCPUs (AMD EPYC).", "PBEsol states of a free atom in the DFT code (1 atoms): 15 s on 8 vCPUs (AMD EPYC).", "PBEsol points that settle a minimum, and its search for lower states, in the DFT code (81 atoms): 22 s on one H100.", "PBEsol points that settle a saddle, and its search for lower states, in the DFT code (81 atoms): 24 s on one H100.", "RPBE relaxation of a bulk metal in the DFT code (1 atoms): 6 s on 8 vCPUs (AMD EPYC).", "RPBE relaxation of a clean slab, 2 runs (80 atoms): 12 to 65 s each on 16 vCPUs (AMD EPYC).", "RPBE single point of a clean slab, with the search for lower states, in the DFT code (80 atoms): 87 s on 16 vCPUs (AMD EPYC).", "RPBE states of a free atom in the DFT code (1 atoms): 13 s on 8 vCPUs (AMD EPYC).", "RPBE points that settle a minimum, and its search for lower states, in the DFT code (81 atoms): 22 s on one H100.", "RPBE points that settle a saddle, and its search for lower states, in the DFT code (81 atoms): 25 s on one H100."]}